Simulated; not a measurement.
{"formula": "Na2Lu3(TeO3)4I3", "space_group": "P2/c", "property": "band gap", "method": {"name": "HSE06, without phonons or spin–orbit coupling, but for the values that name the coupling", "program": "dft", "known_error": "In our tests on 150 semiconductors to which it gave 1 to 4 eV, HSE06 missed the measured gap by 0.3 eV on average, and was up to about 1 eV too narrow in ionic ones."}, "notes": ["HSE06's band edges were sought on its k-mesh, at points where the ground state's bands lie at or near their edges, and where its own levels pointed to a narrower gap. So a place that symmetry doesn't fix is usually taken from those bands, and is only rough.", "The change that spin–orbit coupling makes to the gap is from HSE06 made self-consistent with it.", "HSE06's band edges weren't searched for again with the coupling, so its gap with that may really be narrower.", "In our tests on 16 gaps under 4 eV, HSE06 with the coupling was 0.2 eV narrower than measured on average, and it can be 1 eV narrower in an ionic crystal.", "Coordinates of k are in the reciprocal axes of the conventional cell."], "caution": "The crystal's structure or ground state is in some doubt; see the notes after the results.", "values": {"band_gap_eV": 3.06, "gap_type": "indirect", "valence_top_at": "zone-boundary point k = (0, 0.5, 0.5)", "conduction_bottom_at": "zone-boundary point k = (0.5, 0, 0)", "least_direct_gap_eV": 3.24, "least_direct_gap_at": "near k = (0.06, 0.42, −0.23)", "band_gap_with_spin_orbit_eV": 2.93, "least_direct_gap_with_spin_orbit_eV": 3.1}, "structure": {"cell": {"a": 9.256, "b": 5.529, "c": 16.646, "beta": 89.95}, "sites": [["Na", "4g", 0.2965, 0.2349, 0.0877], ["Lu", "2e", 0, 0.2531, 0.25], ["Lu", "4g", 0.0009, 0.2471, 0.9154], ["Te", "4g", 0.2443, 0.2107, 0.434], ["Te", "4g", 0.2479, 0.2936, 0.7324], ["I", "2f", 0.5, 0.2422, 0.25], ["I", "4g", 0.4963, 0.2555, 0.9173], ["O", "4g", 0.1195, 0.0819, 0.3549], ["O", "4g", 0.1266, 0.4239, 0.8137], ["O", "4g", 0.1266, 0.4551, 0.4785], ["O", "4g", 0.1334, 0.043, 0.6877], ["O", "4g", 0.1526, 0.0083, 0.0068], ["O", "4g", 0.157, 0.4916, 0.1587]], "relaxed_in": "r²SCAN", "starting_structure": "a calculated one from the Materials Project"}, "ground_state": {"method": "r²SCAN", "program": "dft", "energy_above_hull_meV_per_atom": 0, "band_gap_eV": 2.51, "band_gap_with_spin_orbit_eV": 2.39, "magnetic_order": "none"}, "notes_on_the_results": {"notes": ["The remaining notes are on the crystal's structure and ground state.", "The ground state's band edges weren't searched for again with spin–orbit coupling, so its gap with that may be too wide."]}, "run_times": {"this_property": ["HSE06 single point with band energies, 2 runs (48 atoms): 42 s (6 k-points, bands at 3 k-points) and 71 s (12 k-points, bands at 7 k-points) on 32 vCPUs (AMD EPYC).", "HSE06+SOC single point with band energies (48 atoms, 6 k-points, bands at 3 k-points): 5.1 min on 32 vCPUs (AMD EPYC).", "Together these used 3.7 vCPU-hours."]}}